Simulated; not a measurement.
{"formula": "LiTl2CrBr6", "space_group": "P2_1/c", "property": "magnetic ground state among collinear orders", "method": {"name": "r²SCAN+U+rVV10 (U = 1 eV on Cr)", "program": "dft", "known_error": "On oxides and halides with a U in our tests, it told rightly whether a magnet has a net moment or is an antiferromagnet in 158 of 184, missed measured ordered moments by 0.3 μB on average, and gave an order to 10 of 11 that really have none. Its competing phases and elements may have used any of our builds. Put on one zero, their energies agreed within 0.13 meV per atom in nine of ten, but about one magnetic run in fifty ended in another state."}, "notes": ["The moments are spins alone, and a site's is that within a sphere whose radius is about 0.4 of its atom's shortest bond.", "The values with spin–orbit coupling rest on a further run, with no atom moved and the spins started along c. All the others leave it out.", "In our tests on five chlorides and bromides, the gap in r²SCAN with a U was up to 1.5 eV too narrow."], "caution": "Some of these results are doubtful; see the notes after them.", "values": {"magnetic_order": "antiferromagnetic", "kind_of_order_is_decided_in_this_method": true, "net_moment_μB_per_formula_unit": 0.0, "site_moments_μB": {"Cr": [2.9, -2.9]}, "with_spin_orbit": {"sizes_of_spin_moments_μB": {"Cr": 2.9}}, "without_it_on_the_same_k_points": {"sizes_of_spin_moments_μB": {"Cr": 2.9}}, "list_of_orders": [{"order": "the ground state's order (spins opposed in none of the Cr–Cr pairs at 7.20 Å, none at 7.25 Å and all at 7.30 Å)", "energy_meV_per_magnetic_atom": -0.6}, {"order": "spins opposed in none of the Cr–Cr pairs at 7.20 Å, none at 7.25 Å and half at 7.30 Å", "energy_meV_per_magnetic_atom": -0.3}, {"order": "spins opposed in all of the Cr–Cr pairs at 7.20 Å, none at 7.25 Å and none at 7.30 Å", "energy_meV_per_magnetic_atom": -0.2}, {"order": "spins opposed in none of the Cr–Cr pairs at 7.20 Å, all at 7.25 Å and half at 7.30 Å", "energy_meV_per_magnetic_atom": -0.1}, {"order": "parallel spins", "energy_meV_per_magnetic_atom": 0}]}, "structure": {"cell": {"a": 7.198, "b": 7.252, "c": 12.664, "beta": 124.22}, "sites": [["Li", "2a", 0, 0, 0], ["Tl", "4e", 0.2376, 0.0449, 0.7498], ["Cr", "2d", 0.5, 0, 0.5], ["Br", "4e", 0.1914, 0.2011, 0.4738], ["Br", "4e", 0.2793, 0.7166, 0.4791], ["Br", "4e", 0.3123, -0.0043, 0.2614]], "relaxed_in": "r²SCAN+U+rVV10 (U = 1 eV on Cr)", "starting_structure": "a calculated one from the Alexandria database"}, "ground_state": {"method": "r²SCAN+U+rVV10", "program": "dft", "energy_above_hull_meV_per_atom": 21}, "notes_on_the_results": {"notes": ["By their coarse meshes of k-points, the list's energies can be several meV off.", "Spins are parallel out to 7.25 Å, and opposed in all of the Cr–Cr pairs at 7.30 Å and in all at 7.33 Å. The spins form alternating (001) layers, 5.2 Å apart. With its spins parallel, the net moment is 3.00 μB per formula unit, which counts the spin outside the spheres too. The spins lie 7.2 Å or more apart and hardly couple, so they would be paramagnetic at all but the lowest temperatures.", "This is the lowest state found from nine collinear starts. The list's distances and energies, per Cr, are from rougher runs with fewer k-points, on the structure relaxed from parallel spins. With the full k-points, and relaxed only where that promised a gain, this state lies 0.6 meV per Cr below parallel spins. Relaxing this order promised next to no gain, so its structure is the one to which the parallel start relaxed. The list leaves out further states, from 0.0 up."]}}